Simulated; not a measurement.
{"material": "amorphous Ti₀.₉P₀.₁O₂.₀₅ on InP", "family": "amorphous insulators on silicon, germanium and other cubic channels", "design": {"channel": "InP", "host": "Ti", "guest": "P", "share": 0.1, "nitrogen": 0}, "what": "band alignment of amorphous Ti₀.₉P₀.₁O₂.₀₅ and InP(001), as the mean of 10 stacks", "method": "A stack is periodic, with two abrupt interfaces on InP(001), and has no native oxide, interlayer or hydrogen. No fixed charge is added. Both of the channel's faces end in In. The insulator has just enough extra anions to take the electrons of the faces' cut bonds. The insulator was melted and quenched between the faces by the learned potential PET-MAD, with every mass set to 25 u, under restraints that keep the channel whole, its back bonds free of anions, the anions apart and the film unpolarised. Then r²SCAN relaxed it for up to about eight steps at one k-point, with the channel's inner planes held, and lined up the two sides by the potentials at their atoms. The insulator's edges are medians over 6 cells of the glass alone, which PET-MAD quenched and r²SCAN relaxed. They are from PBE0 with 1/ε∞ of exact exchange, in one snapshot of PET-MAD's zero-point and 300 K vibrations. The channel's edges are HSE06's at r²SCAN's lattice, with the valence edge raised as spin–orbit coupling raises r²SCAN's. The code is our DFT code, but for the channel's lattice and spin–orbit shift and the glass's ε∞, which are VASP's. VASP is version 6.6.1, in our patched build r9 for the channel, and our patched build r10 for the permittivity. Stacks and cells of the glass are tested by their structures, with limits of our own, and those that fail are left out of the means. A stack fails if no chain of bonds leads through its insulator, if it holds a molecule of N₂, or if it partly crystallised. A cell of the glass fails for either of the last two reasons, and also counts as partly crystallised if neighbouring cations' bond-order vectors q₆ overlap by over 0.5 on average. One with a bond between two anions is also run in r²SCAN on 2×2×2 k-points, and fails unless it has a gap of at least 0.5 eV there. Any that fail several tests are counted under only one. The method's own check against measurements was made without these tests. In 1 of the 6 cells of the glass that count, the relaxation stopped with a force of over 0.1 eV/Å left. The largest is 0.25 eV/Å. In 3 of the 6 cells of the glass that count, the conduction edge passes over a different number of empty levels in the snapshot than at rest, so its shift with the vibrations is partly a change of level. PET-MAD gives forces in two ways, as the gradient of its energy and by a quicker direct prediction, which needn't agree with it. The glass alone was quenched with the gradient. The stacks, and the glasses in the method's own check against measurements, were quenched with the direct forces. On average, the middles of the stacks' films are 94% as dense as the glass. The optical permittivity is from r²SCAN in VASP.", "check_against_measurements": {"summary": "This method failed its check, against internal photoemission from one group on 12 channels and photoemission from seven groups on silicon. Between channels, a change in the insulator's conduction edge over the channel's valence edge was 0.68 eV off (root mean square), where 0.5 was allowed and predicting no change gives 0.70. A change of insulator was 0.69 eV off for electrons, against 0.64, and 0.87 for holes, against 0.92. Without silica, both were about twice as far off as predicting no change. Against internal photoemission, the conduction edges of insulators other than silica lay 0.5 eV too low on silicon, on average, and 0.5 eV too high on germanium. Barriers for holes were 0.7 eV too high on average, and Al₂O₃'s and HfO₂'s on silicon 0.9 to 2.3 eV too high. Nine of the alloy channels weren't compared, SiGe among them. The channel's gap, which the barrier for electrons subtracts, is unchecked, as are the density, the permittivity and the bonds.", "properties": {}}, "caveats": ["The potential feels no long-range field, and it sets where the ions near the interface end up, and so the interface's dipole. Melting eight pairs again in r²SCAN moved their mean barriers by up to 0.7 eV, and the standard errors leave that out.", "A stack has a gap if r²SCAN gives it over 0.3 eV at its one k-point. The others are averaged in, and the mean is unsound if they are the majority.", "By our own rule, a cell is partly crystallised if its cations' strongest Bragg peak is over half a perfect crystal's. Glassy ones have 0.15 to 0.4 of it, and some lie between.", "The hybrid's gaps of these glasses can miss those of real films by about 2 eV either way. Silica's is 9.9 eV against a measured 8.9 (Afanas'ev and Stesmans, 2000)."], "percent_of_stacks_with_a_gap": 100.0, "channel_gap_ev": 1.329, "values": {"electron_barrier_ev": 1.436, "hole_barrier_ev": 2.424, "insulator_gap_ev": 5.189, "density_g_cm3": 2.857, "optical_permittivity": 3.856}, "standard_errors_of_sampling": {"electron_barrier_ev": 0.059, "hole_barrier_ev": 0.083, "insulator_gap_ev": 0.11, "density_g_cm3": 0.076, "optical_permittivity": 0.117}, "standard_deviation_between_stacks_ev": 0.099, "with_the_glass_edges_from": {"r2scan": {"electron_barrier_ev": 0.677, "hole_barrier_ev": 1.511}, "hse06": {"electron_barrier_ev": 1.209, "hole_barrier_ev": 2.194}, "dielectric_dependent_pbe0_at_rest": {"electron_barrier_ev": 1.592, "hole_barrier_ev": 2.656}}, "tests_of_the_structures": {"stacks": {"calculated": 10, "passed": 10}, "cells_of_the_glass": {"calculated": 6, "passed": 6}}, "definitions": "The barrier for holes is the channel's valence edge less the insulator's, and that for electrons is the insulator's conduction edge less the channel's. By our own rule, the glass's valence edge passes over one filled level for every 20 anions, which in oxides usually puts it 0.2 to 0.7 eV under the highest, and with nitrogen can put it further. Its conduction edge passes over up to as many empty levels that are spread over fewer than ten atoms.", "run_times": ["r²SCAN and HSE06 on the channel's crystal in our DFT code (8 atoms): 28 s on 16 vCPUs (AMD EPYC).", "melt and quench of the insulator on the channel with PET-MAD, 10 runs (234 atoms): 534 to 1,505 s each on 16 vCPUs (AMD EPYC, Intel Xeon).", "r²SCAN relaxation of the stack in our DFT code, 10 runs (234 atoms): 220 to 837 s each on 16 vCPUs (AMD EPYC, Intel Xeon).", "melt, quench and vibrations of the glass with PET-MAD, on its energy's gradient, 6 runs (107 atoms): 3,587 to 3,817 s each on 4 vCPUs (AMD EPYC).", "r²SCAN relaxation of the glass in our DFT code, 6 runs (107 atoms): 147 to 732 s each on 16 vCPUs (AMD EPYC, Intel Xeon).", "levels of the glass in our DFT code, once with HSE06 and twice with dielectric-dependent PBE0, 6 runs (107 atoms): 307 to 681 s each on 16 vCPUs (AMD EPYC, Intel Xeon)."]}